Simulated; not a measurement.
{"material": "an amorphous solid of 57.7% PbO, 19.4% Bi₂O₃, 22.9% SiO₂ by moles", "nominal_atomic_percent": {"Bi": 13.8, "O": 57.52, "Pb": 20.54, "Si": 8.14}, "how_its_cells_were_made": "The learned potential PET-MAD-S 1.6 cooled 6 melts of about 101 atoms (starting temperature 3900 to 4400 K) at 86 to 97 K/ps, with its pressure corrected to DFT's, to 45% of their starting temperature, and then to 300 K in a few ps. VASP, in r²SCAN+rVV10 without spin, then relaxed each glass's atoms and volume at 0 K. Springs kept the hot anions from pairing. So fast a quench leaves more disorder than a real glass has, and the composition may really crystallise or unmix.", "cell": "Number 5 of 6. One cell's values scatter about the glass's.", "atoms_in_the_cell": {"Bi": 14, "O": 58, "Pb": 21, "Si": 8}, "structure": {"method": "A learned potential's quench, last relaxed in r²SCAN+rVV10 by our DFT code.", "cubic_cell_side_angstrom": 12.514, "positions_angstrom": {"Bi": [[3.25, 2.91, 7.2], [2.04, 7.91, 6.31], [11.05, 1.4, 1.54], [4.17, 11.67, 7.01], [7.75, 11.9, 8.17], [7.81, 2.21, 2.76], [10.83, 6.71, 1.82], [11.29, 8.04, 11.29], [7.44, 6.43, 2.4], [7.68, 2.5, 10.3], [9.18, 4.29, 0.14], [5.82, 8.19, 5.0], [0.42, 1.48, 5.74], [5.44, 4.87, 8.89]], "O": [[11.86, 7.47, 3.81], [6.63, 12.16, 6.43], [10.3, 8.18, 8.21], [8.25, 0.4, 3.82], [0.21, 2.44, 1.01], [5.83, 4.21, 10.96], [9.15, 5.18, 2.34], [3.84, 11.57, 10.44], [11.27, 1.16, 4.51], [7.14, 7.93, 0.85], [12.41, 3.5, 5.81], [3.92, 6.95, 5.38], [4.68, 6.05, 0.14], [8.63, 4.29, 10.64], [9.74, 6.34, 12.35], [9.05, 0.93, 6.92], [7.37, 9.73, 4.09], [9.8, 3.45, 6.94], [8.84, 9.26, 10.2], [5.16, 1.15, 11.9], [5.72, 8.68, 10.85], [6.03, 10.68, 8.79], [1.54, 2.2, 3.94], [11.96, 10.23, 8.49], [10.54, 10.19, 3.46], [0.53, 7.22, 12.03], [12.25, 4.91, 3.4], [11.34, 12.32, 10.04], [4.66, 9.84, 5.51], [1.99, 8.76, 4.4], [11.04, 5.76, 5.59], [3.02, 10.24, 8.23], [2.6, 9.21, 10.67], [10.27, 1.46, 12.07], [7.12, 5.12, 0.58], [5.97, 1.35, 2.05], [12.32, 8.52, 6.51], [0.24, 7.75, 9.05], [6.91, 3.42, 4.24], [7.4, 2.38, 0.21], [6.76, 3.29, 8.53], [2.88, 11.99, 5.2], [3.7, 3.76, 9.11], [9.64, 2.06, 9.25], [8.85, 10.24, 7.63], [4.95, 4.17, 6.71], [3.91, 1.16, 8.19], [1.22, 6.19, 5.31], [11.61, 1.61, 7.68], [4.36, 2.13, 5.26], [11.92, 10.15, 11.18], [10.88, 8.76, 0.85], [5.03, 3.46, 0.8], [4.92, 8.16, 3.1], [9.15, 7.73, 2.83], [1.34, 11.5, 9.87], [7.61, 7.93, 8.28], [11.44, 11.92, 1.03]], "Pb": [[6.81, 2.26, 6.38], [10.0, 11.59, 11.79], [7.75, 7.3, 11.11], [3.38, 1.36, 10.5], [12.26, 10.08, 2.07], [9.92, 12.0, 5.1], [1.99, 7.12, 10.43], [4.88, 8.22, 0.48], [8.63, 9.81, 2.14], [3.32, 10.32, 3.68], [11.66, 1.96, 10.36], [4.83, 4.19, 4.47], [5.93, 10.97, 11.03], [10.45, 3.61, 4.59], [5.46, 8.53, 8.62], [1.4, 3.72, 2.32], [2.99, 6.92, 3.36], [11.62, 4.72, 7.49], [6.38, 11.68, 4.21], [10.23, 8.48, 5.05], [3.38, 1.03, 3.6]], "Si": [[5.83, 2.02, 0.55], [2.71, 10.55, 9.81], [8.86, 8.91, 8.61], [12.3, 11.03, 9.86], [12.29, 6.08, 4.56], [10.04, 1.99, 7.66], [5.61, 4.75, 12.47], [11.87, 8.66, 8.06]]}}, "density": {"method": "The volume that VASP's r²SCAN+rVV10 gave after the learned potential's quench.", "known_error": "It was 4% from the measured density (root mean square) in 45 oxide glasses and dense films.", "g_per_cm3": 7.14}, "thermal_conductivity": {"method": "Calculated by the harmonic theory of Allen and Feldman, in r²SCAN+rVV10 without spin, by our plane-wave PAW DFT code. That relaxed the cell's atoms again at its volume, to 0.003 eV/Å, and found its force constants by perturbation theory, at 500 eV and Γ. They were interpolated to 4×4×4 wavevectors, with the long-ranged forces of the Born charges. A mode's diffusivity sums its couplings to the others by the heat flux, and we gave that sum's delta function a Gaussian's standard deviation of 0.82 meV, which is four spacings of the lower half of the modes. The modes have Bose–Einstein statistics, and the structure is frozen at every temperature. Anharmonicity, the long free paths of sound waves, any electrons' heat and a film's interfaces are left out.", "known_error": "It usually reads low, and it failed its check on films. For about 55 bulk oxide glasses at room temperature, it gave a median 0.8 of the measured value, and 0.65 to 1.1 for eight in ten. About a quarter of those were measured as diffusivities, which we multiplied by our own heat capacities. For 19 oxide and nitride films the median was 0.8 too, but that range was 0.5 to 1.6, and it predicted the changes between one laboratory's films no better than assuming none. In–Zn and In–Ga–Zn oxides read 0.45 to 0.75, and no oxide of Hf or Zr could be checked. Other temperatures are nearly unchecked, and the cold values can be much lower still, as Si₃N₄'s was at 100 K.", "cautions": ["Some of these results are doubtful; see the notes after them."], "at_300_k_w_per_m_k": 0.319, "along_x_y_and_z_at_300_k_w_per_m_k": [0.31, 0.317, 0.331], "by_temperature_w_per_m_k": {"100 K": 0.191, "150 K": 0.242, "200 K": 0.278, "250 K": 0.303, "300 K": 0.319, "400 K": 0.34, "500 K": 0.351, "600 K": 0.357}, "notes_on_the_results": {"cautions": ["In this cell, some interpolated modes away from Γ are imaginary, and are left out."]}}, "dielectric_response": {"method": "Perturbation theory in r²SCAN+rVV10 by our DFT code, on a shifted 2×2×2 mesh, with the ions' part from the harmonic modes at Γ. One soft mode can dominate that part in a cell.", "known_error": "These weren't themselves checked against measurements. In 356 oxide cells both constants were a median 2% above those of a method in VASP, whose static constant erred by about 25% against measured oxides. That one was 1.6 to 1.8 times too high for five of nine films with much La or Zr, and only 0.4 to 0.6 of the four highest measured constants, those of Nb₂O₅, SrTa₂O₆, LaLuO₃ and a bismuth borate.", "electronic_dielectric_constant": 4.34, "static_dielectric_constant": 19.5, "mean_born_charges_e": {"Bi": 3.54, "O": -2.29, "Pb": 2.68, "Si": 3.37}}, "run_times": ["r²SCAN+rVV10 relaxation, perturbation theory with a field and Allen–Feldman sums in our DFT code (101 atoms): 850 s on 16 vCPUs (AMD EPYC)."]}